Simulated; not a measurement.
{"formula": "In3AlN4", "space_group": "Cm", "property": "vacancy", "of": {"defect": "Al vacancy", "charge": 0}, "method": {"name": "r²SCAN supercell, relaxed in a fixed cell", "program": "dft", "known_error": "In 25 pure metals the vacancy's energy was 0.3 eV from the measured one on average and up to 1.1 eV off, and five vacancies other than O's in compounds with a gap were 0.2 to 1.1 eV too low; no alloy or metallic compound was checked, and of magnetic compounds only two oxides, whose O vacancies were 0.3 and 0.9 eV too high."}, "notes": ["It is in a supercell of 72 atoms that repeats every 10.3 Å.", "In the compound the chemical potential of Al is at most its element's, and wherever it is lower, the vacancy costs less by as much.", "This functional tends to spread electrons that may really be localised, with a distortion and a deep level, and no starting structure was made to localise a single one.", "Only the neutral defect was calculated, though in a crystal with a gap a charged one may cost less."], "values": {"formation_energy_with_its_atom_put_in_its_element_eV": 7.56, "the_same_with_no_atom_moved_eV": 10.47, "element_as": "fcc Al (space group Fm-3m)", "change_of_net_moment_muB": null}, "structure": {"cell": {"a": 12.596, "b": 3.421, "c": 5.952, "beta": 117.86}, "sites": [["In", "2a", 0, 0, 0], ["In", "2a", 0.2424, 0, 0.9055], ["In", "2a", 0.4867, 0, 0.4897], ["Al", "2a", 0.7442, 0, 0.4169], ["N", "2a", 0.1964, 0, 0.2227], ["N", "2a", 0.4326, 0, 0.0973], ["N", "2a", 0.6818, 0, 0.6555], ["N", "2a", 0.9157, 0, 0.5901]], "relaxed_in": "r²SCAN", "starting_structure": "an ordered model of a disordered alloy, made by putting other elements into a structure from the Materials Project or the Crystallography Open Database and relaxing it with the learned potential PET-OMat"}, "ground_state": {"method": "r²SCAN", "program": "dft", "energy_above_hull_meV_per_atom": 69, "magnetic_order": "none"}, "notes_on_the_results": {"notes": ["Relaxing moves the nearest atoms: 4 N by between 1.26 Å inwards and 0.43 Å outwards. That counts only the distance from the site, and the whole move is up to 2.01 Å. The distances that shorten by 0.4 Å or more, to under 3.6 Å, are 1 N–N from 3.15 to 1.16 Å, 1 In–N from 3.55 to 3.14 Å, 2 In–N from 4.71 to 3.15 Å, 2 Al–N from 3.92 to 3.52 Å and 2 N–N from 3.17 to 2.76 Å.", "It has no moment in this cell, where both spins share an odd number of electrons equally, though a lone vacancy would have at least one unpaired. A state with 1.0 μB lies 0.19 eV lower in this cell. It was set aside, since it lies higher once each has its estimated correction for band filling. That estimate is rough for such a vacancy, so its moment is unsure. The crystal's gap in r²SCAN is 0.73 eV, and the vacancy leaves 2.0 electrons in it, about 0.3 eV above the valence band, and 1.0 electrons in the conduction band or near it. Electrons or holes crowd the band of so small a cell, and an estimate of that, 0.77 eV, has been taken off the energy. Even so, the vacancy's energy can lie 0.5 eV from a lone one's.", "A learned potential (PET-OMat) gave DFT its first guess. It also pushed the atoms around this vacancy to look for other minima, and the lowest that it reached in that way led DFT to a higher form. Four further starting structures for DFT had a new bond between two of the vacancy's anions. One of those gave the lowest form. Also relaxed: the same site from a pushed guess, 0.14 eV higher, but 0.63 eV lower without our estimates for crowded bands (its largest move is N's 1.64 Å, its shortest new contact is N–N at 1.11 Å and its highest filled level lies about 0.4 eV above the valence band); the same site from a starting structure with bonded anions, 0.39 eV higher (its largest move is N's 2.07 Å, its shortest new contact is N–N at 1.15 Å and its highest filled level lies about 1.3 eV above the valence band); the same site from a starting structure with bonded anions, 0.57 eV higher, but 0.18 eV lower without our estimates for crowded bands (its largest move is N's 2.17 Å, its shortest new contact is N–N at 1.19 Å and its highest filled level lies about 0.7 eV above the valence band); the same site from the undistorted crystal, 1.20 eV higher; the same site from a starting structure with bonded anions, 2.24 eV higher.", "The remaining notes are on the crystal's structure and ground state.", "At its size, the gap in r²SCAN is typically 20 to 40% too narrow, by our tests, and can be under half the real one."]}, "run_times": {"this_property": ["The learned potential PET-OMat, relaxations of a supercell with a vacancy (71 atoms, 1 defect position): 55 s on 16 vCPUs (AMD EPYC).", "r²SCAN relaxation in a fixed cell, 13 runs (16 k-points): from 45 s (72 atoms, 5 steps) to 5.1 min (71 atoms, spin-polarised, 15 steps) on 16 vCPUs (AMD EPYC), summing to 28 min.", "r²SCAN single point, 17 runs (71 atoms): from 26 s (16 k-points) to 3.0 min (48 k-points, spin-polarised) on 16 vCPUs, summing to 22 min.", "r²SCAN single point, 4 runs: from 9 s (8 atoms, 144 k-points) to 5.6 min (71 atoms, 16 k-points, spin-polarised) on 4 vCPUs, summing to 10 min.", "Together these used 14 vCPU-hours.", "Its runs, timed or not, include those on the perfect crystal, but not any shared ones behind its element's energy."]}}